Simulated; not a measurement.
{"property": "capture of carriers at a defect's level", "host": "zinc-blende GaAs", "formula": "GaAs", "space_group": "F-43m", "defect": "an interstitial As", "symbol": "As_i", "level": "(0/-1)", "series": ["Capture at the levels of As_i in zinc-blende GaAs", "Capture at the (0/-1) level of As_i in zinc-blende GaAs, alone and with a neighbouring defect", "Capture at the (0/-1) level of interstitials in zinc-blende GaAs", "Capture at the (0/-1) level of interstitial As, in several hosts"], "method": "Every value is calculated by DFT, and not measured, in our plane-wave PAW DFT code. Each is under its method's name: the screened hybrid HSE06; DD-r²SCAN, which is r²SCAN with a share of 1/ε∞ = 0.086 of unscreened exact exchange; the middle-range hybrid HISS; or plain r²SCAN, whose gap is too narrow. The cell has 216 sites, on r²SCAN's lattice, with one mean-value k-point and smooth cutoffs centred on 300 eV (HSE06 and HISS) and 360 eV (DD-r²SCAN and r²SCAN). The defect's runs and the band edges take large frozen cores for As. Each charge's start came from a search of many sites, shapes and spins in r²SCAN and HSE06. HSE06 relaxed those starts. To find two states that a downhill path joins, one charge's structure is then given the other charge and relaxed. Each method relaxed both states at those spins, and followed each along the line through the minima, with closed shells kept unpolarised. Lower electronic states were searched for at both minima's structures, and not at the other points. The points take a looser SCF tolerance than the default, which moved a test's energy by under 0.2 meV. Where the carrier leaves its orbital on the defect, the difference of the two curves is extended as a straight line. Levels have Kumagai and Oba's correction (Phys. Rev. B 89, 195205), and count from that method's own band edges. The ions beyond the cell are added, as a second vibration that a point charge displaces, to the relaxation energies, Huang–Rhys factors, light, barriers and cross-sections. Cross-sections follow Alkauskas, Yan and Van de Walle (Phys. Rev. B 90, 075202), on each method's anharmonic curves. All take HSE06's electron–phonon coupling with the bands within 26 meV of the edge, uncorrected for the cell's charge, and a point charge's Sommerfeld factor at HSE06's harmonic mean mass. That analysis is by our own code. There is no spin–orbit coupling, dispersion term, vibrational entropy or narrowing of the gap by vibrations.", "lab_check": {"result": "This kind missed most of the marks that were set before it was compared with measurements. Only its levels passed. The figures are HSE06's, mostly for Si, Ge and GaN, and no gate oxide or silicon nitride was checked.", "levels": "Passed in HSE06 and DD-r²SCAN, and missed in the other two. 55 of 57 were found, and missed by 0.13 eV on average (10% of the gap), and by up to 0.67. DD-r²SCAN's missed by 0.13, HISS's by 0.18 and r²SCAN's by 0.28. Differences within a host missed by 0.14 eV, which is 90% of their mean size, though those over 0.2 eV had the right sign in 93% of pairs. The only three in oxides (Ga₂O₃ and ZnO) were all about 0.4 eV too shallow (34 to 71% of their depth). HSE06's gaps of GaN and AlN are 8% too narrow, and the other hybrids' 5 to 16% too wide. Oxides' gaps may be further off.", "relaxation_energies": "Missed. 20 were too large by 0.17 eV on average (53% of the measured mean), as an offset and not a factor, and the other hybrids' were larger still. In GaN about 0.07 eV of that comes from how the measured ones are defined. Changes within a host were good to 28%, and those over 0.1 eV had the right sign in 96% of pairs. Ten phonon energies were 37% too low, largely as they leave out the ions beyond the cell.", "light": "Missed. All 16 energies were too low, by 0.45 eV on average (17%; DD-r²SCAN's missed by 12% and HISS's by 11%) and by up to 1.3 in ZnO, though changes over 0.2 eV within a host all had the right sign. Ten widths in GaN were within 11% on average, but their order was unreliable.", "cross_sections": "Missed badly. 30 of 44 got a value. The 16 that release under three times their relaxation energy were off by a median factor of 10, and by up to 10⁵. The other 14 were off by a median factor of about 6,000, and by up to 10¹⁰ or more, nearly all too low, as were all 7 at attractive centres.", "barriers": "Missed. The cross-sections' own had a value for only 11, which missed by 0.02 eV on average, or as much as their size. Of the 16 classical barriers on the curves, 8 were under 0.1 eV, and the rest were 0.12 to 2.3 eV. So a high barrier or a small cross-section here doesn't show that the real capture is slow."}, "known_error": "A random sample, of 69 levels of 25 defects, was repeated in HSE06 in a cell about twice as large, at one k-point. In gaps over 2 eV the levels moved by 0.3% of the gap on average, the relaxation energies by 1.5% of their mean and the barriers by 5% of theirs. In narrower gaps those were 1.3%, 7% and 27%, the last mostly in a few cases. Cross-sections typically moved under twofold, but at worst by over 10⁵ (in Ge). By the later, fuller set of those repeats, about one in nine distances between the minima, and one in seven Huang–Rhys factors, moved by 10% or more. Searching 26 crossings in all coordinates changed their barriers by about 20% of their mean, and lowered 5 by over 0.1 eV. In a small cell, VASP's HSE06 repeated 172 sums of the two relaxation energies to 0.3% of their mean in the wider gaps, and to 0.5% in the narrower. In one more it ended in another electronic state, and was 55% higher. A barrier that rests on an extended curve is rough. Searching 47 defects again, with three times the random moves, found a state that was over 0.1 eV lower at 5 of their 154 stable charges (3%), all in oxides.", "definitions": "Q is the mass-weighted distance along the straight line from the higher charge's minimum (x = 0) to the lower's (x = 1). A charge's relaxation energy is its energy at the other's structure above its own minimum. Its phonon energy is from the cell's curvature along Q about that minimum, and its Huang–Rhys factor counts the phonons in its relaxation. A barrier on the curves is the least classical energy at which the two states meet, with the carrier at its band's edge. Tunnelling or a crossing off the line can make a real activation energy far lower, and a repulsive centre's field adds to it. Marcus's is (released − λ)²/4λ, for the mean relaxation energy λ, where the two are within twofold. A capture is inverted if it releases more than the final charge's relaxation energy. Light's energies are vertical ones, between the level and that band's edge. They're given where they lie in the gap and both charges keep the carrier on the defect, and don't show that it glows. A width is at half height, for a Gaussian. It takes one vibration along the line for all those in the cell, and so is narrower than they would give wherever soft and stiff ones both take part. A cross-section is for direct capture by many phonons alone, into one final structure, and is the coefficient over √(3kT/m), with the density-of-states mass. It leaves out capture through excited or hydrogen-like states, other vibrations, Auger capture and light, so a real one can be far larger. The carrier is taken to be in its band, though many oxides trap holes by themselves. A host's atom between the sites, with an empty site beside it, has sometimes just swung aside by about 1 Å, with its bonds whole. A small v is a vacancy.", "notes_with_values_in_HSE06_unless_they_name_another_method": ["Some of these results are doubtful; see the notes after them."], "band_gap_eV": {"HSE06": 1.35, "DD-r²SCAN": 1.35, "HISS": 1.72, "r²SCAN": 0.96}, "level_above_valence_band_eV": {"HSE06": 0.92, "DD-r²SCAN": 0.92, "HISS": 1.09, "r²SCAN": 0.71}, "distance_between_the_minima_u½Å": {"HSE06": 7.52, "DD-r²SCAN": 8.03, "HISS": 8.59, "r²SCAN": 7.65}, "longest_move_of_an_atom_Å": {"HSE06": 0.34, "DD-r²SCAN": 0.37, "HISS": 0.43, "r²SCAN": 0.35}, "part_of_each_relaxation_energy_from_ions_beyond_the_cell_eV": 0.01, "states": [{"charge": 0, "net_spin_μB": 1, "structure_in_HSE06": "One As lies between the sites, with 3 Ga at 2.35 to 2.79 Å and 2 As at 2.37 to 2.96 Å. One As lies between the sites, with 1 As at 2.37 Å and 3 Ga at 2.39 to 2.55 Å. A 4-fold site of As is empty, 1.42 Å from the As and 1.15 Å from the As. Those two atoms are 2.37 Å apart.", "relaxation_energy_eV": {"HSE06": 0.3, "DD-r²SCAN": 0.28, "HISS": 0.33, "r²SCAN": 0.26}, "phonon_energy_meV": {"HSE06": 8, "DD-r²SCAN": 8, "HISS": 9, "r²SCAN": 8}, "Huang_Rhys_factor": {"HSE06": 36.0, "DD-r²SCAN": 33.0, "HISS": 35.0, "r²SCAN": 32.0}}, {"charge": -1, "net_spin_μB": 0, "structure_in_HSE06": "One As lies between the sites, with 2 Ga at 2.35 to 2.39 Å and 1 As at 2.37 Å. One As lies between the sites, with 3 Ga at 2.35 to 3.02 Å and 1 As at 2.37 Å. A 4-fold site of As is empty, 1.30 Å from the As and 1.31 Å from the As. Those two atoms are 2.37 Å apart.", "relaxation_energy_eV": {"HSE06": 0.3, "DD-r²SCAN": 0.32, "HISS": 0.4, "r²SCAN": 0.28}, "phonon_energy_meV": {"HSE06": 12, "DD-r²SCAN": 12, "HISS": 13, "r²SCAN": 12}, "Huang_Rhys_factor": {"HSE06": 23.0, "DD-r²SCAN": 25.0, "HISS": 29.0, "r²SCAN": 23.0}}], "electron_capture": {"reaction": "As_i(0) + e⁻ → As_i(-1)", "centre": "neutral", "energy_released_eV": {"HSE06": 0.43, "DD-r²SCAN": 0.43, "HISS": 0.63, "r²SCAN": 0.25}, "barrier_on_the_curves_eV": {"HSE06": "not found, as the level stops moving", "DD-r²SCAN": "not found, as the level stops moving", "HISS": "not found, as the level stops moving", "r²SCAN": 0.01}, "Marcus's_barrier_eV": {"HSE06": 0.01, "DD-r²SCAN": 0.01, "HISS": 0.05, "r²SCAN": 0.0}, "emitted_light_eV": {"HSE06": 0.13, "DD-r²SCAN": 0.11, "HISS": 0.23}, "absorbed_light_that_frees_the_carrier_eV": {"HSE06": 0.73, "DD-r²SCAN": 0.71, "HISS": 0.96, "r²SCAN": 0.51}, "doubts_on_the_cross_section": "The coupling along the line is very weak, as it is where symmetry forbids it, so other vibrations, or a band just past the edge, may carry the capture.", "direct_multiphonon_cross_section_at_300_K_cm²": {"r²SCAN": 3.2e-16}, "in_HSE06": {"coupling_eV_per_u½Å": 0.0007, "coupling_taken_at": "As_i(-1)", "Sommerfeld_factor_at_300_K": 1.0}}, "hole_capture": {"reaction": "As_i(-1) + h⁺ → As_i(0)", "centre": "attractive", "energy_released_eV": {"HSE06": 0.92, "DD-r²SCAN": 0.92, "HISS": 1.09, "r²SCAN": 0.71}, "barrier_rests_on_an_extended_curve_in": "HSE06, HISS and r²SCAN", "barrier_on_the_curves_eV": {"HSE06": "0.8 to 1.8, by where the extension begins", "DD-r²SCAN": "not found, as the level stops moving", "HISS": 1.28, "r²SCAN": "0.4 to 1.1, by where the extension begins"}, "Marcus's_barrier_eV": {"HSE06": 0.32, "DD-r²SCAN": 0.31, "HISS": 0.36, "r²SCAN": 0.18}, "emitted_light_eV": {"HSE06": 0.62, "DD-r²SCAN": 0.64, "HISS": 0.75, "r²SCAN": 0.45}, "its_width_at_0_K_eV": {"HSE06": 0.11, "DD-r²SCAN": 0.11, "HISS": 0.11, "r²SCAN": 0.1}, "absorbed_light_that_frees_the_carrier_eV": {"HSE06": 1.22, "DD-r²SCAN": 1.24, "HISS": 1.48}, "doubts_on_the_cross_section": "An attractive centre often captures much faster through its hydrogen-like states.", "direct_multiphonon_cross_section_at_300_K_cm²": {"HISS": "under 1e-24"}, "in_HSE06": {"coupling_eV_per_u½Å": 0.008, "coupling_taken_at": "As_i(0)", "Sommerfeld_factor_at_300_K": 4.5}}, "agreement_between_methods": {"the_level_lies": {"in the gap's upper half": "HSE06, DD-r²SCAN, HISS and r²SCAN"}, "the_electron's_capture_is": {"inverted": "HSE06, DD-r²SCAN and HISS", "not inverted": "r²SCAN"}, "the_hole's_capture_is": {"inverted": "HSE06, DD-r²SCAN, HISS and r²SCAN"}, "range_of_λ_among_the_hybrids_as_percent_of_its_mean": 21}, "atoms_in_HSE06": {"orbital_that_takes_the_carrier": "By Löwdin's projections at x = 0.5 and one k-point, which can make like atoms differ, it has 32% on As1 (mostly p) and 22% on As2 (mostly p), and 4% on the half of the atoms that is furthest from the defect.", "bonds_and_near_distances_that_change_most_Å_from_0_to_-1": ["Ga4–As2 2.552 → 3.021", "As1–Ga4 2.789 → 2.393", "As1–Ga3 2.790 → 3.033", "Ga3–As2 2.551 → 2.389", "Ga4–As6 2.442 → 2.511", "As5–Ga5 2.448 → 2.399"], "columns": "atom | place at x = 0, in Å from the defect's middle | move to x = 1, in Å | moments at x = 0 and 1, in μB | Bader charges likewise", "nearest_atoms": ["As1 | -0.88 0.13 -0.88 | 0.33 0.07 -0.06 | 0.40 0.00 | -0.40 -0.58", "As2 | 0.80 0.20 0.80 | -0.10 0.02 0.28 | 0.16 0.00 | -0.58 -0.58", "Ga1 | -1.56 -2.00 -1.56 | 0.16 0.11 0.02 | 0.03 0.00 | 0.74 0.76", "Ga2 | 1.63 -1.89 1.63 | -0.08 0.01 0.07 | 0.01 0.00 | 0.78 0.77", "Ga3 | -1.38 1.23 1.64 | 0.00 -0.09 0.19 | 0.03 0.00 | 0.82 0.81", "Ga4 | 1.64 1.23 -1.38 | -0.12 -0.09 -0.30 | 0.03 0.00 | 0.82 0.82", "As3 | -2.93 -0.41 -2.93 | 0.07 0.03 0.04 | 0.02 0.00 | -0.80 -0.80", "As4 | 3.01 -0.37 3.01 | 0.00 -0.02 0.04 | 0.00 0.00 | -0.80 -0.80", "As5 | 0.08 2.53 -2.79 | 0.01 0.14 -0.15 | 0.03 0.00 | -0.76 -0.80", "As6 | 3.02 2.62 0.09 | -0.17 -0.17 -0.07 | 0.03 0.00 | -0.77 -0.75", "Ga5 | 1.49 3.96 -4.20 | 0.02 0.10 -0.10 | 0.01 0.00 | 0.79 0.80"]}, "curves_in_HSE06": {"columns": "x | Q in u½Å | the cell's energy in eV above its own minimum, of As_i(0) | of As_i(-1). Brackets mark a point that the curve leaves out, as one charge's electrons are changing their state there or before it, and a dash one that wasn't obtained.", "points": ["-1.48 | -11.12 | 2.621 | –", "-1.16 | -8.72 | 1.422 | (1.538)", "-0.83 | -6.21 | 0.606 | 0.742", "-0.73 | -5.46 | 0.441 | 0.593", "0.00 | 0.00 | 0.000 | 0.280", "0.25 | 1.88 | 0.020 | 0.252", "0.50 | 3.76 | 0.062 | 0.163", "0.75 | 5.64 | 0.139 | 0.054", "1.00 | 7.52 | 0.287 | 0.000", "1.43 | 10.74 | (0.791) | 0.242", "1.66 | 12.46 | (1.220) | 0.622", "1.95 | 14.66 | – | 1.416", "2.25 | 16.91 | – | 2.607"]}, "host_crystal": {"primitive_cell_Å": ["2.8340 -2.8341 0.0000", "-2.8340 0.0000 -2.8340", "2.8340 2.8341 0.0000"], "supercell_matrix": [[3, 6, 3], [3, 0, 3], [3, 0, -3]], "nearest_image_Å": 17, "means_over_directions_in_r²SCAN": {"optical_permittivity": 11.67, "static_permittivity": 13.6, "mean_longitudinal_optical_phonon_meV": 36}, "masses_of_one_band_and_valley_in_HSE06": {"electron": {"density_of_states": 0.061, "harmonic_mean": 0.061}, "hole": {"density_of_states": 0.58, "harmonic_mean": 0.13}}}, "notes_on_the_results": {"notes_with_values_in_HSE06_unless_they_name_another_method": ["This As_i(0) lies 0.04 eV above the lowest that was found at that charge, though at one k-point that may only reflect how it's turned. The level between the two charges' lowest states is at 0.96 eV from the valence band's edge.", "In HSE06, DD-r²SCAN and HISS the level stops moving along the line before it reaches the conduction band. An excited state, which an extended curve may follow, or other motions could still take it there, so this doesn't show that electrons are captured slowly.", "In HSE06 and r²SCAN the range of the hole's barrier includes an extension from a point at which two orbitals seem to mix, which tends to be too high.", "In DD-r²SCAN the level stops moving along the line before it reaches the valence band. An excited state, which an extended curve may follow, or other motions could still take it there, so this doesn't show that holes are captured slowly.", "In this host bonds that should be equal can come out slightly unequal. "]}, "run_times": ["HSE06 relaxation and search for lower electronic states in our DFT code, 3 runs (217 atoms): 24 to 36 s each on one H100.", "HSE06 in our DFT code: both charges' relaxations, the points of both curves, and the searches for lower electronic states (217 atoms): 285 s on one H100.", "HSE06 relaxation of the perfect supercell, and band edges in the primitive cell, in our DFT code (216 atoms): 13 s on one H200.", "HSE06 electron–phonon couplings with the band edges in our DFT code (217 atoms): 177 s on one H100.", "DD-r²SCAN in our DFT code: both charges' relaxations, the points of both curves, and the searches for lower electronic states (217 atoms): 289 s on one H100.", "DD-r²SCAN relaxation of the perfect supercell, and band edges in the primitive cell, in our DFT code (216 atoms): 17 s on one H100.", "HISS in our DFT code: both charges' relaxations, the points of both curves, and the searches for lower electronic states (217 atoms): 264 s on one H100.", "HISS relaxation of the perfect supercell, and band edges in the primitive cell, in our DFT code (216 atoms): 24 s on one H100.", "r²SCAN in our DFT code: both charges' relaxations, the points of both curves, and the searches for lower electronic states (217 atoms): 1,791 s on 32 vCPUs (AMD EPYC 9755).", "r²SCAN relaxation of the perfect supercell, and band edges in the primitive cell, in our DFT code (216 atoms): 34 s on 32 vCPUs (AMD EPYC)."]}